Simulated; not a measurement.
{"formula": "SrGe2F6", "space_group": "C2/m", "property": "band gap under pressure", "method": {"name": "r²SCAN+rVV10, from cells of slightly less and more volume with the shape and atoms relaxed, at 0 K", "program": "dft", "known_error": "In our tests of r²SCAN on nine mostly stiff crystals without moments, the gap's dE/d ln V was on average 1.0 eV from the measured one and its dE/dP 7 meV per GPa, though a soft crystal's error per GPa can be many times that."}, "notes": ["The remaining notes are on the crystal's structure and ground state.", "The gap of a halide in r²SCAN+rVV10 is typically 25 to 35% too narrow, by our tests."], "caution": "The crystal's structure or ground state is in some doubt; see the notes after the results.", "structure": {"cell": {"a": 9.861, "b": 6.725, "c": 4.412, "beta": 79.77}, "sites": [["Sr", "2a", 0, 0, 0], ["Ge", "4i", 0.3339, 0, 0.4411], ["F", "4i", 0.1417, 0, 0.4185], ["F", "8j", 0.1388, 0.3026, 0.8517]], "relaxed_in": "r²SCAN+rVV10", "starting_structure": "a calculated one from the Alexandria database"}, "values": {"gap_slope_with_pressure_meV_per_GPa": -85.9, "gap_slope_with_log_volume_eV": 2.97, "least_direct_gap_slope_with_log_volume_eV": 3.69, "hydrostatic_bulk_modulus_GPa": 34.6}, "ground_state": {"method": "r²SCAN+rVV10", "program": "dft", "energy_above_hull_meV_per_atom": 96, "band_gap_eV": 4.19, "magnetic_order": "none"}, "notes_on_the_results": {"notes": ["With 2% less and more volume (steps of 0.02 in ln V), and the shape and atoms relaxed, the pressure changes by +0.73 and −0.65 GPa, which is a bulk modulus of 34.6 GPa. Each 1% of volume changes a by 0.40%, b by 0.15% and c by 0.49%, and the angles too.", "The r²SCAN+rVV10 gap changes by −61 meV when squeezed and by +58 meV when stretched, so dE/d ln V is 2.97 eV and dE/dP is −85.9 meV per GPa.", "The least direct gap changes by −75 meV when squeezed and by +72 meV when stretched, so its dE/d ln V is 3.69 eV and its dE/dP is −106.6 meV per GPa.", "The remaining notes are on the crystal's structure and ground state.", "The crystal's relaxation moved far from the starting structure.", "The crystal's strongest bonds, judged by their lengths, formed layers before its relaxation, and now form a three-dimensional network."]}, "run_times": {"this_property": ["r²SCAN+rVV10 relaxation in a fixed cell, 9 runs (9 atoms, 288 k-points): from 7 s (1 step) to 18 s (5 steps) on 16 vCPUs (AMD EPYC), summing to 1.9 min.", "r²SCAN+rVV10 single point with band energies, 3 runs (9 atoms, 64 k-points): from 12 s (bands at 83 k-points) to 14 s (bands at 82 k-points) on 4 vCPUs (AMD EPYC), summing to 39 s.", "Together these used 32 vCPU-minutes."]}}